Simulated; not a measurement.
{"formula": "Cu5InGe", "space_group": "P4/mmm", "property": "plasma frequency and Fermi velocity", "method": {"name": "r²SCAN", "program": "The DFT code and BoltzTraP2 26.3.1", "known_error": "In our tests on 28 metals, its plasma frequencies missed the measured ones by 13% in the median and were mostly too high, most of all in the magnets Fe and FeSn, at 1.7 and 2.6 times the measured."}, "notes": ["BoltzTraP2 interpolated the bands from 486 irreducible k-points. The sums over the Fermi surface are at 300 K, without spin–orbit coupling. The plasma frequency is Drude's, unscreened. All electrons are taken to have one mean free path λ, which isn't calculated. Correlations that make electrons heavier are left out."], "structure": {"cell": {"a": 3.992, "c": 6.255}, "sites": [["Cu", "1a", 0, 0, 0], ["Cu", "4i", 0, 0.5, 0.2833], ["In", "1c", 0.5, 0.5, 0], ["Ge", "1b", 0, 0, 0.5]], "relaxed_in": "r²SCAN", "starting_structure": "a calculated one from the Alexandria database"}, "values": {"plasma_frequency_eV": 7.7, "rms_fermi_velocity_1e5_m_per_s": 10.2, "resistivity_times_mean_free_path_1e-16_ohm_m2": 8.71, "lowest_plasma_frequency_eV": 7.05, "highest_plasma_frequency_eV": 8.0, "resistivity_times_mean_free_path_along_best_axis_1e-16_ohm_m2": 8.06, "resistivity_times_mean_free_path_along_worst_axis_1e-16_ohm_m2": 10.4}, "ground_state": {"method": "r²SCAN", "program": "dft", "energy_above_hull_meV_per_atom": 92, "magnetic_order": "none"}, "notes_on_the_results": {"notes": ["The plasma frequency is 8.00 eV in the ab plane and 7.05 along c, with a root mean square of 7.70. On their own k-mesh, these sums have 0.31 states per eV and atom at the Fermi level.", "The resistivity times λ is 8.06 × 10⁻¹⁶ Ω m² in the ab plane and 10.4 along c, with a harmonic mean of 8.71."]}, "run_times": {"this_property": ["r²SCAN single point with band energies, 2 runs (7 atoms, 490 k-points): 12 s (bands at 84 k-points) and 18 s (bands at 196 k-points) on 4 vCPUs (Intel Xeon).", "r²SCAN single point with band energies, 3 runs (7 atoms, 490 k-points): from 8 s to 18 s (both of those: bands at 320 k-points) on 16 vCPUs (Intel Xeon), summing to 39 s.", "BoltzTraP2, band interpolation and Boltzmann transport, 3 runs (7 atoms, 5 bands): from 10 s (196 irreducible k-points) to 13 s (84 irreducible k-points) on 4 vCPUs (AMD EPYC), summing to 34 s.", "Together these used 15 vCPU-minutes."]}}